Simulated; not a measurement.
{"formula": "Sc5Mg2Pt2Ag", "space_group": "P4/mbm", "property": "optical response and colour of a metal", "method": {"name": "r²SCAN", "program": "dft", "known_error": "In our tests on 21 metals, its reflectance near 633 nm missed the measured one by 4 percentage points in the median, but by 19 to 28 in copper, TiN and AuAl₂, and in an earlier test by 38 in VN."}, "notes": ["The spectrum is that of independent particles, without local fields or spin–orbit coupling. The free electrons' damping isn't calculated, but taken as 0.1 eV. The transitions between bands are smeared by 0.1 eV, and their lifetimes, which would smooth peaks and dips, are left out.", "A reflectance is a flat surface's at normal incidence, and the colour is that of its mirror reflection in daylight. They and ε are means over polarisations. The film is free-standing and has that mean ε, and the sunlight is AM1.5G. The sphere is far smaller than the wavelength, and a value for a range is a mean over photon energy.", "The lowest plasmon is taken as the first energy at which ε₁ rises through zero with an ε₂ under 2, or under 5 if that zero is sharp. The strongest peak of energy loss can lie far higher. Over 8 eV ε₁ often grazes zero, so the plasmon can be many eV wide, and another zero could have counted. Its energy hasn't been tested against measurement."], "values": {"unscreened_plasma_energy_of_free_electrons_eV": 2.77, "least_unscreened_plasma_energy_over_polarisations_eV": 2.06, "polarisation_of_plasmon_and_onset": "along c", "lowest_plasmon_eV": 12.12, "interband_onset_eV": null, "reflectance_percent": {"450 nm": 49, "550 nm": 52, "633 nm": 52, "650 nm": 53}, "permittivity_at_633_nm": {"ε1": -2.3, "ε2": 15}, "interband_ε2": {"0.5 eV": 82, "0.75 eV": 48, "1 eV": 32, "1.25 eV": 25, "1.5 eV": 19, "2 eV": 15, "3 eV": 8.0, "5 eV": 9.9}, "plasmonic_quality_−ε1/ε2_at_633_nm": 0.15, "colour_CIELAB": {"L*": 77, "a*": -1, "b*": 3, "C*": 3}, "sunlight_absorbed_by_an_opaque_piece_percent": 42, "daylight_through_a_10_nm_film_percent": 31, "width_of_hyperbolic_range_eV": 0.0, "absorption_of_a_small_sphere_in_water_um2_per_um3": {"400 to 700 nm": 24, "700 to 1350 nm": 6.6}, "mean_interband_ε2_from_800_to_2500_nm": 37}, "structure": {"cell": {"a": 11.203, "c": 3.456}, "sites": [["Sc", "2c", 0, 0.5, 0.5], ["Sc", "8j", 0.0709, 0.1999, 0.5], ["Mg", "4g", 0.1741, 0.6741, 0], ["Pt", "4g", 0.3676, 0.8676, 0], ["Ag", "2a", 0, 0, 0]], "relaxed_in": "r²SCAN", "starting_structure": "a calculated one from the Alexandria database"}, "ground_state": {"method": "r²SCAN", "program": "dft", "energy_above_hull_meV_per_atom": 54, "magnetic_order": "none"}, "notes_on_the_results": {"notes": ["The free electrons' plasma energy is 2.77 eV (2.1 across c and 3.8 along c). The plasmon is given for light polarised along c, where the crystal conducts best. That polarisation's ε₁ first rises through zero at 2.49 eV, but with an ε₂ of 11 that is too damped to count as a plasmon. The lowest zero that is sharp, or has little loss, is the plasmon at 12.12 eV.", "Up to 8 eV, the mean ε₂ of the transitions between bands has a local peak of 10 at 5.0 eV. For light polarised along c, the ε₂ of the transitions between bands is already over 1 at 0.3 eV, the lowest energy that is looked at, so no onset is given. A clear window, in which it stays under 1 just above the plasmon, is looked for only where the plasmon lies under 5 eV.", "The absorption of a small sphere of it in water has no strong, clear peak between 0.5 and 5 eV, but rises to 49 μm² per μm³ by 5 eV. The sphere's plasmon needs ε₁ near −3.5 and a small ε₂.", "From 4.33 eV to 4.82 eV, ε₁ is negative for one polarisation and positive for another, and that is the widest of several such stretches. But to count as hyperbolic it has to be larger in size than ε₂ in both, and no such range is 0.05 eV wide. Within that stretch it comes nearest at 4.56 eV, where ε is 2.8 + 7.4i across c and −1.2 + 8.5i along c."]}, "run_times": {"this_property": ["r²SCAN single point with independent-particle optics (20 atoms, 144 k-points, 72-point k-mesh for the optics, 328 bands, k·p interpolation between the k-points): 4.1 min on 4 vCPUs (Intel Xeon)."]}}